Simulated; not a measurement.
{"formula": "Zr6GaSn2", "space_group": "P-62m", "property": "plasma frequency and Fermi velocity", "method": {"name": "r²SCAN", "program": "The DFT code and BoltzTraP2 26.3.1", "known_error": "In our tests on 28 metals, its plasma frequencies missed the measured ones by 13% in the median and were mostly too high, most of all in the magnets Fe and FeSn, at 1.7 and 2.6 times the measured."}, "notes": ["BoltzTraP2 interpolated the bands from 108 irreducible k-points. The sums over the Fermi surface are at 300 K, without spin–orbit coupling. The plasma frequency is Drude's, unscreened. All electrons are taken to have one mean free path λ, which isn't calculated. Correlations that make electrons heavier are left out."], "structure": {"cell": {"a": 7.753, "c": 3.849}, "sites": [["Zr", "3f", 0.3982, 0, 0], ["Zr", "3g", 0.7523, 0, 0.5], ["Ga", "1a", 0, 0, 0], ["Sn", "2d", "1/3", "2/3", 0.5]], "relaxed_in": "r²SCAN", "starting_structure": "a calculated one from the Open Quantum Materials Database"}, "values": {"plasma_frequency_eV": 2.78, "rms_fermi_velocity_1e5_m_per_s": 3.02, "resistivity_times_mean_free_path_1e-16_ohm_m2": 20.5, "lowest_plasma_frequency_eV": 1.86, "highest_plasma_frequency_eV": 4.04, "resistivity_times_mean_free_path_along_best_axis_1e-16_ohm_m2": 10.3, "resistivity_times_mean_free_path_along_worst_axis_1e-16_ohm_m2": 41.0}, "ground_state": {"method": "r²SCAN", "program": "dft", "energy_above_hull_meV_per_atom": 0, "magnetic_order": "none"}, "notes_on_the_results": {"notes": ["The plasma frequency is 1.86 eV in the ab plane and 4.04 along c, with a root mean square of 2.78. On their own k-mesh, these sums have 0.72 states per eV and atom at the Fermi level.", "The resistivity times λ is 41.0 × 10⁻¹⁶ Ω m² in the ab plane and 10.3 along c, with a harmonic mean of 20.5."]}, "run_times": {"this_property": ["r²SCAN single point with band energies (9 atoms, 250 k-points, bands at 49 k-points): 25 s on 4 vCPUs (AMD EPYC).", "r²SCAN single point with band energies, 2 runs (9 atoms, 250 k-points): 12 s (bands at 108 k-points) and 22 s (bands at 320 k-points) on 16 vCPUs (AMD EPYC).", "BoltzTraP2, band interpolation and Boltzmann transport, 2 runs (9 atoms, 7 bands): 3 s (108 irreducible k-points) and 4 s (49 irreducible k-points) on 4 vCPUs (AMD EPYC).", "Together these used 11 vCPU-minutes."]}}